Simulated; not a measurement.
{"formula": "Ba2Ag3Sb5", "space_group": "C2/c", "property": "relaxed structure and formation energy", "method": {"name": "r²SCAN+rVV10", "program": "dft"}, "notes": ["A learned potential took the relaxation's first steps, and DFT finished it. No distortion of lower symmetry was looked for, except any that an order of spins or orbitals brings, so the crystal may be unstable against one.", "The values with spin–orbit coupling rest on a further run, with no atom moved. All the others leave it out.", "The hull is built from a list of measured and predicted phases of these elements, in the same method. Most of those were relaxed by a learned potential and then loosely by DFT, which in a few left the potential's cell as it was.", "In our tests the cohesive energies of 22 transition metals missed by 0.4 eV per atom on average, and a compound carries its elements' errors in proportion.", "The states at the Fermi level are averaged over about 0.1 eV.", "A label such as Ag1 counts that element's sites, in the structure's order.", "The formation energy is relative to bcc Ba, fcc Ag and rhombohedral Sb.", "Our list of phases has no other structure of this formula, so none was compared."], "values": {"formation_energy_eV_per_atom": -0.48, "energy_above_hull_meV_per_atom": 96, "cohesive_energy_eV_per_atom": 3.27, "band_gap_eV": 0.0, "states_at_fermi_level_per_eV_per_atom": 0.37, "unenhanced_sommerfeld_coefficient_mJ_per_K2_per_mol_of_atoms": 0.87, "density_g_per_cm3": 6.98, "volume_Å3_per_atom": 28.71, "magnetic_order": "none", "formation_energy_with_spin_orbit_eV_per_atom": -0.482, "band_gap_with_spin_orbit_eV": 0.0, "states_at_fermi_level_with_spin_orbit_per_eV_per_atom": 0.38, "dimensions_of_bonding": 3, "is_polar": false, "nearest_neighbours_Å": {"Ag–Sb": 2.72, "Ba–Ag": 3.46}, "neighbours": {"Ba": "6 Ag at 3.46 to 4.05 Å and 11 Sb at 3.61 to 4.08 Å", "Ag1": "4 Sb (2 at 2.79 and 2 at 2.82 Å), 4 Ba (2 at 3.46 and 2 at 3.92 Å) and 2 Ag at 3.67 Å [2 more Sb at 3.78 to 3.89 Å]", "Ag2": "5 Sb at 2.72 to 2.90 Å and 4 Ba at 3.79 to 4.05 Å", "Sb1": "2 Ag at 2.81 Å, 1 Sb at 3.04 Å and 4 Ba (2 at 3.61 and 2 at 3.78 Å) [4 more Sb at 3.48 to 3.66 Å]", "Sb2": "4 Ag (2 at 2.87 and 2 at 2.90 Å), 1 Sb at 3.04 Å and 4 Ba (2 at 3.76 and 2 at 3.95 Å) [3 more Sb at 3.64 to 3.82 Å]", "Sb3": "2 Ag at 2.84 Å, 2 Sb at 2.91 Å and 4 Ba (2 at 3.71 and 2 at 3.84 Å) [3 more Sb at 3.66 to 3.82 Å]", "Sb4": "3 Ag (1 at 2.72, 1 at 2.79 and 1 at 2.82 Å), 1 Sb at 2.91 Å and 5 Ba at 3.67 to 4.08 Å [1 more Sb at 3.48 Å]"}, "lowest_mixture_of_other_formulas": [{"formula": "BaAg2Sb2", "space_group": "C2/m", "share_of_atoms": 0.75, "formation_energy_eV_per_atom": -0.583, "structure_is_from": "our own calculations"}, {"formula": "BaSb3", "space_group": "C2/m", "share_of_atoms": 0.2, "formation_energy_eV_per_atom": -0.695, "structure_is_from": "the Materials Project"}, {"formula": "Sb", "share_of_atoms": 0.05}], "energy_above_that_mixture_meV_per_atom": 96}, "structure": {"cell": {"a": 12.945, "b": 14.52, "c": 7.258, "beta": 122.66}, "sites": [["Ba", "8f", 0.2393, 0.1283, 0.2543], ["Ag", "4e", 0, 0.0194, 0.25], ["Ag", "8f", 0.1244, 0.3782, 0.0948], ["Sb", "4e", 0, 0.2796, 0.25], ["Sb", "4e", 0, 0.4889, 0.25], ["Sb", "4e", 0, 0.7518, 0.25], ["Sb", "8f", 0.1265, 0.11, 0.652]], "relaxed_in": "r²SCAN+rVV10", "before_relaxation": {"source": "a calculated one from the Alexandria database", "space_group": "C2/c", "cell": {"a": 13.187, "b": 14.79, "c": 7.259, "beta": 122.56}, "sites": [["Ba", "8f", 0.237, 0.1279, 0.252], ["Ag", "4e", 0, 0.0139, 0.25], ["Ag", "8f", 0.1287, 0.3805, 0.104], ["Sb", "4e", 0, 0.2802, 0.25], ["Sb", "4e", 0, 0.4908, 0.25], ["Sb", "4e", 0, 0.7465, 0.25], ["Sb", "8f", 0.1236, 0.1128, 0.6445]]}}, "notes_on_the_results": {"notes": ["No lower state came from starting with parallel spins."], "on_the_method": {"known_error": "On compounds with a large volume per atom in our tests, it missed measured formation enthalpies by 0.06 eV per atom and volumes by 1.7% on average. Its competing phases and elements may have used any of our builds. Put on one zero, their energies agreed within 0.13 meV per atom in nine of ten, but about one magnetic run in fifty ended in another state."}}, "run_times": {"relaxation_and_ground_state": ["The learned potential PET-MAD, first guess at the structure, which DFT may not use (20 atoms): 10 s on 4 vCPUs (Intel Xeon).", "r²SCAN+rVV10 single point, 5 runs (20 atoms): from 10 s (24 k-points, spin-polarised) to 23 s (168 k-points) on 16 vCPUs, summing to 78 s.", "r²SCAN+rVV10 relaxation (20 atoms, 72 k-points, 9 steps): 38 s on 16 vCPUs (AMD EPYC).", "r²SCAN+rVV10 single point with band energies (20 atoms, 90 k-points, bands at 110 k-points): 30 s on 16 vCPUs (AMD EPYC).", "r²SCAN+rVV10 single point with density of states (20 atoms, 36 k-points, 288-point k-mesh for the density of states): 18 s on 16 vCPUs (AMD EPYC).", "r²SCAN+rVV10+SOC single point with density of states (20 atoms, 36 k-points, 288-point k-mesh for the density of states): 60 s on 16 vCPUs (AMD EPYC).", "Together these used 60 vCPU-minutes."]}}